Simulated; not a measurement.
{"formula": "Y8CuAl3", "space_group": "P6_3mc", "property": "relaxed structure and formation energy", "method": {"name": "r²SCAN", "program": "dft", "known_error": "On alloys and other crystals with few anions or none in our tests, it missed measured formation enthalpies by 0.05 eV per atom and volumes by 1.5% on average. Its competing phases and elements may have used any of our builds. Put on one zero, their energies agreed within 0.13 meV per atom in nine of ten, but about one magnetic run in fifty ended in another state."}, "notes": ["A learned potential took the relaxation's first steps, and DFT finished it. No distortion of lower symmetry was looked for, except any that an order of spins or orbitals brings, so the crystal may be unstable against one.", "The hull is built from a list of measured and predicted phases of these elements, in the same method. Most of those were relaxed by a learned potential and then loosely by DFT, which in a few left the potential's cell as it was.", "In our tests the cohesive energies of 22 transition metals missed by 0.4 eV per atom on average, and a compound carries its elements' errors in proportion.", "The states at the Fermi level are averaged over about 0.1 eV.", "A label such as Y1 counts that element's sites, in the structure's order.", "The formation energy is relative to hcp Y (ferromagnetic in r²SCAN, unlike the real metal; the moments lower that metal by about 40 meV per Y atom), fcc Cu and fcc Al.", "Our list of phases has no other structure of this formula, so none was compared."], "values": {"formation_energy_eV_per_atom": -0.289, "energy_above_hull_meV_per_atom": 3, "cohesive_energy_eV_per_atom": 4.26, "band_gap_eV": 0.0, "states_at_fermi_level_per_eV_per_atom": 0.96, "unenhanced_sommerfeld_coefficient_mJ_per_K2_per_mol_of_atoms": 2.27, "density_g_per_cm3": 4.49, "volume_Å3_per_atom": 26.35, "magnetic_order": "none", "dimensions_of_bonding": 3, "is_polar": true, "nearest_neighbours_Å": {"Y–Cu": 2.74, "Y–Al": 3.03, "Y–Y": 3.35}, "neighbours": {"Y1": "8 Y (2 at 3.39, 3 at 3.47 and 3 at 3.57 Å) and 6 Al (3 at 3.40 and 3 at 3.43 Å)", "Y2": "1 Cu at 2.74 Å, 3 Al at 3.15 Å and 6 Y (3 at 3.51 and 3 at 3.60 Å)", "Y3": "1 Cu at 2.93 Å, 4 Al (2 at 3.03, 1 at 3.26 and 1 at 3.52 Å) and 6 Y at 3.35 to 3.57 Å", "Y4": "1 Cu at 2.97 Å, 4 Al (2 at 3.22 and 2 at 3.74 Å) and 8 Y at 3.35 to 3.60 Å", "Cu": "7 Y (1 at 2.74, 3 at 2.93 and 3 at 2.97 Å)", "Al": "11 Y at 3.03 to 3.74 Å"}, "lowest_mixture_of_other_formulas": [{"formula": "Y2Al", "space_group": "Pnma", "share_of_atoms": 0.75, "formation_energy_eV_per_atom": -0.336, "structure_is_from": "the Materials Project"}, {"formula": "YCu", "space_group": "Pnma", "share_of_atoms": 0.167, "formation_energy_eV_per_atom": -0.242, "structure_is_from": "the Materials Project"}, {"formula": "Y", "share_of_atoms": 0.083}], "energy_above_that_mixture_meV_per_atom": 3}, "structure": {"cell": {"a": 10.379, "c": 6.778}, "sites": [["Y", "2a", 0, 0, 0], ["Y", "2b", "1/3", "2/3", 0.1171], ["Y", "6c", 0.1717, 0.8283, 0.7655], ["Y", "6c", 0.473, 0.527, 0.4797], ["Cu", "2b", "1/3", "2/3", 0.7131], ["Al", "6c", 0.1647, 0.8353, 0.246]], "relaxed_in": "r²SCAN", "before_relaxation": {"source": "a guess, made by putting other elements into another crystal's structure, and relaxing or resizing it with learned potentials", "space_group": "P6_3mc", "cell": {"a": 10.372, "c": 6.716}, "sites": [["Y", "2a", 0, 0, 0], ["Y", "2b", "1/3", "2/3", 0.1156], ["Y", "6c", 0.1718, 0.8282, 0.7661], ["Y", "6c", 0.4726, 0.5274, 0.4796], ["Cu", "2b", "1/3", "2/3", 0.7097], ["Al", "6c", 0.1652, 0.8348, 0.2484]]}}, "notes_on_the_results": {"notes": ["The relaxed crystal is itself among the listed phases, one built by analogy with a form of Y₈CoIn₃.", "Weak moments appear on a coarse mesh of k-points, but not on the finest."]}, "run_times": {"relaxation_and_ground_state": ["The learned potential PET-MAD, first guess at the structure, which DFT may not use (24 atoms): 15 s on 4 vCPUs (AMD EPYC).", "r²SCAN single point, 2 runs (24 atoms): 40 s (96 k-points, light settings) and 97 s (36 k-points, spin-polarised) on 4 vCPUs (AMD EPYC).", "r²SCAN single point, 16 runs: from 22 s (24 atoms, 96 k-points, spin-polarised, light settings) to 2.2 min (48 atoms, 48 k-points, spin-polarised, light settings) on 16 vCPUs, summing to 13 min.", "r²SCAN relaxation (24 atoms, 96 k-points, spin-polarised, 5 steps): 2.2 min on 16 vCPUs (AMD EPYC).", "r²SCAN single point with band energies (24 atoms, 96 k-points, bands at 68 k-points): 37 s on 16 vCPUs (AMD EPYC).", "Together these used 4.4 vCPU-hours."]}}